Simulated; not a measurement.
{"formula": "Ca2NiRhSb2", "space_group": "Ibam", "property": "magnetic ground state among collinear orders", "method": {"name": "r²SCAN", "program": "dft", "known_error": "On metals of V to Ni other than oxides and halides in our tests, it told rightly whether a magnet has a net moment or is an antiferromagnet in 82 of 96, made strong magnets' net moments 14% too large on average, and gave moments to 13 of 22 that have no magnetic order. Its competing phases and elements may have used any of our builds. Put on one zero, their energies agreed within 0.13 meV per atom in nine of ten, but about one magnetic run in fifty ended in another state."}, "notes": ["The moments are spins alone, and a site's is that within a sphere whose radius is about 0.4 of its atom's shortest bond.", "The values with spin–orbit coupling rest on a further run, with no atom moved and the spins started along c. All the others leave it out.", "Plain r²SCAN's moments in the antiferromagnetic metals that we tested were about right where the measured ones are large, but 1 to 2 μB too high where those are about 2 μB or less. Plain r²SCAN also gives moments, small or large, to many metals that have no magnetic order."], "caution": "Some of these results are doubtful; see the notes after them.", "structure": {"cell": {"a": 6.185, "b": 13.973, "c": 6.235}, "sites": [["Ca", "8j", 0.2401, 0.346, 0], ["Ni", "4a", 0, 0, 0.25], ["Rh", "4b", 0.5, 0, 0.25], ["Sb", "8j", 0.2353, 0.1059, 0]], "relaxed_in": "r²SCAN", "starting_structure": "a calculated one from the Alexandria database"}, "values": {"magnetic_order": "antiferromagnetic", "kind_of_order_is_decided_in_this_method": false, "net_moment_μB_per_formula_unit": 0.0, "site_moments_μB": {"Ni": [0.45, -0.45], "Rh": [0.39, -0.39]}, "with_spin_orbit": {"sizes_of_spin_moments_μB": {"Ni": 0.45, "Rh": 0.4}}, "without_it_on_the_same_k_points": {"sizes_of_spin_moments_μB": {"Ni": 0.46, "Rh": 0.41}}, "list_of_orders": [{"order": "the ground state's order (spins opposed in none of the Ni–Ni pairs at 3.12 Å, none at 6.19 Å, none of the Ni–Rh pairs at 6.96 Å and all at 6.99 Å)", "energy_meV_per_magnetic_atom": -1.3}, {"order": "parallel spins", "energy_meV_per_magnetic_atom": 0}, {"order": "spins opposed in half of the Ni–Ni pairs at 3.12 Å, none at 6.19 Å, all of the Ni–Rh pairs at 6.96 Å and half at 6.99 Å (0.3 μB on Rh)", "energy_meV_per_magnetic_atom": 4.4}]}, "ground_state": {"method": "r²SCAN", "program": "dft", "energy_above_hull_meV_per_atom": 75}, "notes_on_the_results": {"notes": ["By their coarse meshes of k-points, the list's energies can be several meV off.", "The magnetic order is undecided, since the lowest states are too close to rank with confidence. One of them has a net moment of 1.0 μB per formula unit, and the values are for another. Spins are parallel out to 6.96 Å, and opposed in all of the Ni–Rh pairs at 6.99 Å and in all of the Ni–Ni pairs at 7.64 Å. The spins form alternating (010) layers, 7.0 Å apart. DFT often gives a metal weak moments that the real one lacks, so this one's may not be real.", "This is the lowest state found from 19 collinear starts. The list's distances and energies, per Ni or Rh atom, are from rougher runs with fewer k-points, on the structure relaxed from parallel spins. With the full k-points, and relaxed only where that promised a gain, this state lies 1.7 meV per Ni or Rh atom below parallel spins. Relaxing this order promised next to no gain, so its structure is the one to which the parallel start relaxed. The list leaves out further states, from +7.6 up."]}}